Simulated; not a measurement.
{"formula": "Tl2Te3", "space_group": "C2/c", "property": "refractive index and optical absorption", "method": {"name": "r²SCAN+rVV10 by independent particles, moved to HSE06's gap, without excitons, local fields, phonons or spin–orbit coupling", "program": "dft", "known_error": "In our tests on 54 crystals with direct gaps over 1.2 eV, it missed the refractive index measured below the gap by 3% on average, while Abbe numbers were about a quarter too high, and absorption near the edge was often only half the measured."}, "notes": ["If p, d or f levels of Tl and Te form a band edge, spin–orbit coupling mixes them, which can shrink the spread between polarisations.", "The onsets share the error of HSE06's gap. In our tests on 56 compounds of Tl, Pb or Bi, HSE06 without spin–orbit coupling missed the measured gap by 0.5 eV on average, and was usually too wide.", "Coordinates of k are in the reciprocal axes of the conventional cell.", "The remaining notes are on the crystal's structure and ground state.", "Without spin–orbit coupling, a narrow gap in r²SCAN+rVV10 of a compound of Sb, Te, Hg or Tl can be too wide as well as too narrow.", "With spin–orbit coupling a gap in r²SCAN+rVV10 is usually too narrow, so it needn't be nearer the real one than the gap without."], "caution": "Some of these results are doubtful; see the notes after them.", "values": {"refractive_index_at_long_wavelengths": 4.18, "electronic_permittivity": 17.5, "refractive_index_at_589_nm": 5.76, "refractive_index_at_589_nm_by_polarisation": {"along b": 4.86, "at 29° from a": 6.02, "at 45° from c": 6.32}, "birefringence_at_long_wavelengths": 0.618, "birefringence_at_589_nm": 1.459, "abbe_number": null, "onset_of_direct_absorption_at_1_per_μm_eV": 1.12, "onset_above_band_gap_eV": 0.21, "onset_of_direct_absorption_at_10_per_μm_eV": 1.59, "direct_absorption_at_589_nm_per_μm": 59, "efficiency_of_an_ideal_solar_cell_0.5_μm_thick_by_direct_absorption_percent": 24.1}, "structure": {"cell": {"a": 13.274, "b": 6.563, "c": 7.997, "beta": 106.7}, "sites": [["Tl", "8f", 0.107, 0.1559, 0.4493], ["Te", "4e", 0, 0.6389, 0.25], ["Te", "8f", 0.1822, 0.3557, 0.0786]], "relaxed_in": "r²SCAN+rVV10", "starting_structure": "a calculated one from the Materials Project"}, "ground_state": {"method": "r²SCAN+rVV10", "program": "dft", "energy_above_hull_meV_per_atom": 0, "magnetic_order": "none"}, "notes_on_the_results": {"notes": ["Every transition is moved up by 0.22 eV, which makes the least direct gap 1.10 eV, as in HSE06. The band gap in HSE06 is 0.91 eV, and without phonons nothing is absorbed between the two.", "The transition across r²SCAN+rVV10's least direct gap, at a point near k = (0.25, 0.03, 0.17), is allowed: its Kane energy 2|p|²/m is 2.50 eV, as a mean over polarisations.", "Some polarisation reaches 1 per μm at 1.10 eV, and at 1.46 eV all of them do, a spread of 0.36 eV. The first polarisation lies at 29° from a and the last at 41° from c, 85° apart.", "Up to 8 eV, the mean ε₂, smoothed, has a peak of 31 at 2.2 eV.", "Light of 589 nm lies above the direct gap, so the index there is the real part of a complex one, which we haven't tested and which can change fast with the wavelength. The mean index doesn't rise from 656 nm to 486, where it is 5.77 and 4.26, so it has no Abbe number.", "Sunlight (AM1.5G) offers 52.1 mA/cm² above the band gap of 0.91 eV, of which a film 500 nm thick on a mirror, with no reflection at its front, absorbs 42.3 by direct transitions. With only the radiative loss of a perfect absorber with that gap, a film's efficiency would be 24.1%.", "Spin–orbit coupling, which is left out, narrows the least direct gap by 0.16 eV, and may move the onsets by as much.", "The remaining notes are on the crystal's structure and ground state.", "Only estimates put some other structures of this formula higher, so one may still be lower. They rest partly on a stored DFT result in the DFT code's r²SCAN, shifted by a fit to the scale of the DFT code's r²SCAN+rVV10, and partly on a structure that a learned potential relaxed, and DFT didn't."]}, "run_times": {"this_property": ["HSE06 single point with band energies (10 atoms, 48 k-points, bands at 10 k-points): 41 s on 16 vCPUs (AMD EPYC).", "r²SCAN+rVV10 single point with independent-particle optics, 2 runs (10 atoms, 120 k-points): 17 s (1 k-point for the optics, 17 empty bands) and 3.4 min (58 empty bands) on 16 vCPUs (AMD EPYC).", "Together these used 69 vCPU-minutes."]}}